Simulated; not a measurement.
{"formula": "Li2MgGeSe4", "space_group": "Pmn2_1", "property": "band gap", "method": {"name": "HSE06, without phonons or spin–orbit coupling, but for the values that name the coupling", "program": "dft", "known_error": "In our tests on 150 semiconductors to which it gave 1 to 4 eV, HSE06 missed the measured gap by 0.3 eV on average, and was up to about 1 eV too narrow in ionic ones."}, "notes": ["In our tests on 16 gaps under 4 eV, HSE06 with the coupling was 0.2 eV narrower than measured on average, and it can be 1 eV narrower in an ionic crystal.", "Coordinates of k are in the reciprocal axes of the conventional cell."], "structure": {"cell": {"a": 8.07, "b": 7.213, "c": 6.671}, "sites": [["Li", "4b", 0.245, 0.1714, 0], ["Mg", "2a", 0, 0.3525, 0.4944], ["Ge", "2a", 0, 0.6704, 1.0006], ["Se", "2a", 0, 0.3623, 0.8836], ["Se", "2a", 0, 0.6829, 0.3545], ["Se", "4b", 0.2364, 0.8317, 0.8824]], "relaxed_in": "r²SCAN", "starting_structure": "a calculated one from the Alexandria database"}, "values": {"band_gap_eV": 2.83, "gap_type": "direct", "valence_top_at": "Γ", "conduction_bottom_at": "Γ", "least_direct_gap_eV": 2.83, "band_gap_with_spin_orbit_eV": 2.76}, "ground_state": {"method": "r²SCAN", "program": "dft", "energy_above_hull_meV_per_atom": 0, "band_gap_eV": 2.25, "magnetic_order": "none"}, "notes_on_the_results": {"notes": ["The conduction bands are as low at a point near k = (0, 0, 0.38), to within 0.01 eV.", "The gap with spin–orbit coupling is HSE06's, less the 0.07 eV that the coupling takes from the gap in r²SCAN on this structure."]}, "run_times": {"this_property": ["HSE06 single point with band energies (16 atoms, 36 k-points, bands at 7 k-points): 58 s on 16 vCPUs (Intel Xeon).", "r²SCAN+SOC single point with band energies (16 atoms, 36 k-points, with a search for the band edges over many further k-points): 45 s on 16 vCPUs (AMD EPYC).", "Together these used 27 vCPU-minutes.", "Of these, the runs added for a study of the band edges with spin–orbit coupling (methods run: r²SCAN+SOC) used 12 vCPU-minutes.", "A calculation may also rest on runs that weren't added for it."]}}